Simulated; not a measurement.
{"title": "SiH₂Cl₂(g) → SiH₂Cl* + Cl*, at two bonded surface atoms (bare Si and bare Si) on otherwise H-covered Si(110)", "sort": "dissociative adsorption", "process": "epitaxy on Si from the vapour, or its doping, pretreatment or contamination", "equation": "SiH₂Cl₂(g) → SiH₂Cl* + Cl*", "surface": "H-covered Si(110): unreconstructed. Each dangling bond bears H, except at the reacting site. The site is two bonded surface atoms (Si and Si), which are bare. What it costs to uncover a site isn't counted. In the equation, * marks a group on the surface.", "molecules": ["dichlorosilane"], "series": [{"series": "dissociative adsorption, as the reaction changes (crystal: Si; face: (110); cover of the other sites: H; at two bonded surface atoms (bare Si and bare Si))", "what_changes": "the reaction", "here": "SiH₂Cl₂(g) → SiH₂Cl* + Cl*"}, {"series": "dissociative adsorption, as the face changes (reaction: SiH₂Cl₂(g) → SiH₂Cl* + Cl*; crystal: Si; cover of the other sites: H)", "what_changes": "the face", "here": "(110), at two bonded surface atoms (bare Si and bare Si)"}, {"series": "dissociative adsorption, as the crystal changes (reaction: SiH₂Cl₂(g) → SiH₂Cl* + Cl*; face: (110); cover of the other sites: H; site: two bonded surface atoms)", "what_changes": "the crystal", "here": "Si, at two bonded surface atoms (bare Si and bare Si)"}, {"series": "dissociative adsorption, as the site changes (reaction: SiH₂Cl₂(g) → SiH₂Cl* + Cl*; crystal: Si; face: (110); cover of the other sites: H)", "what_changes": "the site", "here": "at two bonded surface atoms (bare Si and bare Si)"}, {"series": "dissociative adsorption, as the site's atoms change (reaction: SiH₂Cl₂(g) → SiH₂Cl* + Cl*; crystal: Si; face: (110); cover of the other sites: H; site: two bonded surface atoms)", "what_changes": "the site's atoms", "here": "at two bonded surface atoms (bare Si and bare Si)"}], "method": {"slab": "The slab has 5 atomic layers, and was built at the bulk's r²SCAN+rVV10 lattice constants. Its lowest layer is held, as is the underside's ending of H. The top's reconstruction and cover were chosen, and weren't tested against others. For this record DFT relaxed all but the 24 held atoms of the slab's 82 (Si₆₀H₂₂), in a periodic cell of 11.53 by 10.87 Å at 90° (1.25 nm²) that is 27.5 Å high.", "dft": "Plane-wave PAW DFT in our DFT code, with a cutoff of 510 eV (around which the plane waves fade out), a 2×2 mesh of k-points shifted from Γ by 0.5 and 0.5 of a step, Gaussian smearing of 0.02 eV and a dipole correction. Each gas is one molecule in a box, at the same cutoff. Structures were converged on r²SCAN+rVV10's own forces, to 0.03 eV/Å unless a doubt says otherwise, by our optimiser, in which a learned potential only chooses the next point. Each energy is then a single point with a search for lower electronic states, magnetic ones included. The values in HSE06-D3(BJ), rev-vdW-DF2 and RPBE are such single points on r²SCAN+rVV10's structures, and not those methods' own minima or saddles. RPBE has no dispersion term, so can put a state that dispersion binds, as it does a large adsorbed molecule, far too high.", "search": "Paths were searched with the potential PET-MAD (PET-MAD-S 1.6, learned from r²SCAN without spin), with D3(BJ) added. From 2 choices of reacting atoms it relaxed 102 poses with the bonds half made, tried to climb from 9 of them to saddles, and drove the bonds from 10 other starts, and found 8 paths, repeats included. 3 of the lowest paths were then tried in DFT. The record gives one that runs downhill from the gas if there is one, and otherwise the lowest, preferring those without side reactions. Each saddle has a negative curvature in DFT, and was followed down on both sides. A lower path, or another reaction altogether, may exist. Any barrier between the gas and the path's start wasn't searched for in DFT.", "clusters": "A value “on a cluster” is the slab's in HSE06-D3(BJ), plus the named method's less HSE06-D3(BJ)'s on H14Cl2Si7, which is cut from each structure around the reacting atoms, with H on its 10 cut bonds. A gas is its own cluster. Those runs are our DFT code's, all-electron and scalar-relativistic, with the functionals in x2c-TZVPPall with added diffuse functions, and with no counterpoise correction. CCSD(T) is on restricted Hartree–Fock orbitals, with a frozen core and frozen natural orbitals, in x2c-TZVPPall, and MP2 adds the step to x2c-QZVPPall with diffuse functions, without extrapolating. Whatever the cluster leaves out, such as most of a molecule's binding by dispersion, stays the hybrid's. As a test of the cut, the change from r²SCAN+rVV10 to HSE06-D3(BJ) in the reaction energy differs by 0.06 eV between cluster and slab, or 3% of that value.", "zero_point_terms": "They are harmonic, from the vibrations of 13 atoms at and around the reacting bonds, with all the others held. Each is for r²SCAN+rVV10's own states, and needn't suit a method whose value is between others.", "warnings": "The optimiser's points go through the program's interface for dynamics, which can warn of a trajectory's energy whenever the search jumps to an unrelated structure. A real change of electronic state at a given structure shows against its single point, and is then listed as a doubt."}, "known_errors": ["This sort of step missed our check against measurements. Against 3 measured activation energies of hydrides' and HCl's sticking on Si(001) and Ge(001), with zero-point terms added and the lowest of our mechanisms for each, r²SCAN+rVV10 was off by 0.33 eV on average (98% of their mean size), and too low in each. On the same structures the error was 0.26 eV (77%) in HSE06-D3(BJ), 0.21 eV (62%) in rev-vdW-DF2, 0.19 eV (57%) in RPBE. An apparent activation energy of sticking is only a rough measure of the saddle's energy from the gas.", "In 94 random steps of this kind, a second search with two to four times the tries found a path more than 0.1 eV lower, or one with no barrier, in 6, where barriers averaged 1.0 eV. Six slower ones hadn't ended, and neither search can find a mechanism that wasn't among its routes.", "On our structures, mostly of non-metals, VASP's single points repeated 133 of r²SCAN+rVV10's barriers to 0.008 eV on average (1% of their mean size), and 159 reaction energies to 0.012 eV (1%). A finer k-mesh moved such values by under 0.01 eV on average (under 1%), and by 0.17 eV at most.", "Energies are electronic ones, extrapolated to no smearing, with no zero-point, thermal or entropy terms and no spin–orbit coupling. They hold for this slab and coverage, and the slab's size wasn't varied for this case."], "reacting_bonds": {"site_and_mechanism": "SiH₂Cl goes to a surface Si atom and Cl to the other", "bonds_to_form": ["Si83–Si5", "Cl84–Si2"], "bonds_to_break": ["Si83–Cl84"]}, "outcome": "One saddle was found on the path.", "values": [{"quantity": "barrier", "definition": "The energy of the saddle less that of the path's start.", "eV": {"r²SCAN+rVV10": 0.05, "CCSD(T) on a cluster": 0.11, "HSE06-D3(BJ)": 0.03, "rev-vdW-DF2": 0.09, "RPBE": 0.11, "ωB97M-V on a cluster": 0.1}, "agreement": "The slab's 3 methods with dispersion span 0.06 eV.", "zero_point_term_to_add_eV": {"r²SCAN+rVV10": 0.0}}, {"quantity": "saddle's energy from the gas", "definition": "The energy of the saddle less that of the reactants apart. It's negative where the saddle lies below the gas's level.", "eV": {"r²SCAN+rVV10": -0.34, "CCSD(T) on a cluster": -0.28, "HSE06-D3(BJ)": -0.5, "rev-vdW-DF2": -0.3, "RPBE": 0.33, "ωB97M-V on a cluster": -0.4}, "agreement": "The slab's 3 methods with dispersion agree on the sign, and span 0.20 eV, or 59% of r²SCAN+rVV10's value. RPBE, without dispersion, has the opposite sign to r²SCAN+rVV10.", "zero_point_term_to_add_eV": {"r²SCAN+rVV10": 0.01}}, {"quantity": "reverse barrier", "definition": "The energy of the saddle less that of the path's end.", "eV": {"r²SCAN+rVV10": 1.94, "CCSD(T) on a cluster": 2.07, "HSE06-D3(BJ)": 1.96, "rev-vdW-DF2": 1.8, "RPBE": 1.66, "ωB97M-V on a cluster": 1.95}, "agreement": "The slab's 3 methods with dispersion span 0.16 eV, or 8% of r²SCAN+rVV10's value.", "zero_point_term_to_add_eV": {"r²SCAN+rVV10": -0.02}}, {"quantity": "largest rise", "definition": "Each method's own largest rise from one state to a later one, between the reactants and the products, among the states that it calculated. In r²SCAN+rVV10 it's from the path's start to the saddle.", "eV": {"r²SCAN+rVV10": 0.05, "CCSD(T) on a cluster": 0.11, "HSE06-D3(BJ)": 0.03, "rev-vdW-DF2": 0.09, "RPBE": 0.33, "ωB97M-V on a cluster": 0.1}, "agreement": "The slab's 3 methods with dispersion span 0.06 eV.", "zero_point_term_to_add_eV": {"r²SCAN+rVV10": 0.0}}, {"quantity": "adsorption energy", "definition": "The energy of the path's start less that of the reactants apart. It's negative where the gas binds, before it reacts. Only places near the reacting sites were searched.", "eV": {"r²SCAN+rVV10": -0.39, "CCSD(T) on a cluster": -0.39, "HSE06-D3(BJ)": -0.52, "rev-vdW-DF2": -0.39, "RPBE": 0.22, "ωB97M-V on a cluster": -0.5}, "agreement": "The slab's 3 methods with dispersion agree on the sign, and span 0.13 eV, or 33% of r²SCAN+rVV10's value. RPBE, without dispersion, has the opposite sign to r²SCAN+rVV10.", "zero_point_term_to_add_eV": {"r²SCAN+rVV10": 0.02}}, {"quantity": "reaction energy", "definition": "The energy of the path's end less that of the reactants apart. It's negative where the step releases energy. The product is the minimum in which this path ends, and may not be the lowest.", "eV": {"r²SCAN+rVV10": -2.28, "CCSD(T) on a cluster": -2.35, "HSE06-D3(BJ)": -2.46, "rev-vdW-DF2": -2.11, "RPBE": -1.33, "ωB97M-V on a cluster": -2.36}, "agreement": "The slab's 3 methods with dispersion agree on the sign, and span 0.35 eV, or 15% of r²SCAN+rVV10's value. RPBE, without dispersion, has the same sign as r²SCAN+rVV10.", "zero_point_term_to_add_eV": {"r²SCAN+rVV10": 0.03}}, {"quantity": "reaction energy to the lowest product found", "definition": "The same equation's energy, to the lowest product of a separate search over sites and conformers, which a learned potential proposed and DFT relaxed. No path to that product was calculated. This case's series take this value. Its route or site, before it relaxed: SiH₂Cl goes to a surface Si atom and Cl to the other. In it Si2 is bonded to Si5, Si4, Si14 and Si83; Si5 is bonded to Cl84, Si2, Si3 and Si17; Si83 is bonded to H86, H87, Cl85 and Si2; Cl84 is bonded to Si5.", "eV": {"r²SCAN+rVV10": -2.4, "HSE06-D3(BJ)": -2.57, "rev-vdW-DF2": -2.22, "RPBE": -1.44}, "agreement": "The slab's 3 methods with dispersion agree on the sign, and span 0.35 eV, or 15% of r²SCAN+rVV10's value. RPBE, without dispersion, has the same sign as r²SCAN+rVV10."}], "rate_constants": {"about": "log₁₀ of rates in s⁻¹ over one saddle at one site, by harmonic transition-state theory. Each takes its method's energies, and r²SCAN+rVV10's quantum vibrations of the atoms that the zero-point terms cover, with those under 50 cm⁻¹ raised to that. The spread is that of the methods with dispersion. It isn't the whole error, since tunnelling, other paths, anharmonic motion and the other atoms' entropy are left out. None is given where a barrier is too low for the theory, or from a molecule that the method binds by under 3kT. They haven't been checked against measurements, and aren't rates of growth or etching.", "tables": [{"of": "From the gas over the saddle. It's for a free site and an ideal gas at 1 Torr, and holds while adsorbed molecules mostly desorb again. None is given where they would mostly fill the site.", "rates": [{"celsius": 400, "log10_per_second": {"r²SCAN+rVV10": 2.8, "CCSD(T) on a cluster": 2.4, "HSE06-D3(BJ)": 4.0, "rev-vdW-DF2": 2.5, "RPBE": -2.2, "ωB97M-V on a cluster": 3.3}, "spread_in_decades": 1.6}, {"celsius": 600, "log10_per_second": {"r²SCAN+rVV10": 2.5, "CCSD(T) on a cluster": 2.1, "HSE06-D3(BJ)": 3.4, "rev-vdW-DF2": 2.2, "RPBE": -1.4, "ωB97M-V on a cluster": 2.8}, "spread_in_decades": 1.3}, {"celsius": 800, "log10_per_second": {"r²SCAN+rVV10": 2.3, "CCSD(T) on a cluster": 2.0, "HSE06-D3(BJ)": 3.0, "rev-vdW-DF2": 2.1, "RPBE": -0.9, "ωB97M-V on a cluster": 2.6}, "spread_in_decades": 1.0}, {"celsius": 1000, "log10_per_second": {"r²SCAN+rVV10": 2.2, "CCSD(T) on a cluster": 1.9, "HSE06-D3(BJ)": 2.8, "rev-vdW-DF2": 2.0, "RPBE": -0.5, "ωB97M-V on a cluster": 2.4}, "spread_in_decades": 0.9}]}, {"of": "From the path's start over the saddle. The molecule can desorb instead, so this doesn't rank gases by how readily they react.", "rates": [{"celsius": 400, "log10_per_second": {"r²SCAN+rVV10": 11.3, "CCSD(T) on a cluster": 10.9, "HSE06-D3(BJ)": null, "rev-vdW-DF2": 11.1, "RPBE": null, "ωB97M-V on a cluster": 11.0}}, {"celsius": 600, "log10_per_second": {"r²SCAN+rVV10": 11.4, "CCSD(T) on a cluster": 11.1, "HSE06-D3(BJ)": null, "rev-vdW-DF2": 11.2, "RPBE": null, "ωB97M-V on a cluster": 11.2}}, {"celsius": 800, "log10_per_second": {"r²SCAN+rVV10": 11.5, "CCSD(T) on a cluster": 11.2, "HSE06-D3(BJ)": null, "rev-vdW-DF2": 11.3, "RPBE": null, "ωB97M-V on a cluster": 11.3}}, {"celsius": 1000, "log10_per_second": {"r²SCAN+rVV10": 11.5, "CCSD(T) on a cluster": 11.3, "HSE06-D3(BJ)": null, "rev-vdW-DF2": 11.4, "RPBE": null, "ωB97M-V on a cluster": 11.3}}]}, {"of": "Backwards from the path's end over the saddle.", "rates": [{"celsius": 400, "log10_per_second": {"r²SCAN+rVV10": -1.9, "CCSD(T) on a cluster": -2.8, "HSE06-D3(BJ)": -2.1, "rev-vdW-DF2": -0.9, "RPBE": 0.2, "ωB97M-V on a cluster": -2.0}, "spread_in_decades": 1.9}, {"celsius": 600, "log10_per_second": {"r²SCAN+rVV10": 1.4, "CCSD(T) on a cluster": 0.7, "HSE06-D3(BJ)": 1.3, "rev-vdW-DF2": 2.2, "RPBE": 3.0, "ωB97M-V on a cluster": 1.4}, "spread_in_decades": 1.5}, {"celsius": 800, "log10_per_second": {"r²SCAN+rVV10": 3.5, "CCSD(T) on a cluster": 2.9, "HSE06-D3(BJ)": 3.4, "rev-vdW-DF2": 4.2, "RPBE": 4.8, "ωB97M-V on a cluster": 3.5}, "spread_in_decades": 1.3}, {"celsius": 1000, "log10_per_second": {"r²SCAN+rVV10": 4.9, "CCSD(T) on a cluster": 4.5, "HSE06-D3(BJ)": 4.9, "rev-vdW-DF2": 5.5, "RPBE": 6.1, "ωB97M-V on a cluster": 4.9}, "spread_in_decades": 1.0}]}]}, "notes": ["HSE06-D3(BJ)'s values, and those on a cluster that build on them, are less sure, since the program warned of the path's start (dispersion reference change)."], "states": {"about": "All of these are r²SCAN+rVV10's, unless a key names another method. An atom's number is its place in the cell, and a bonded neighbour is any atom within about 1.3 times the sum of the covalent radii, which at a saddle can be a mere contact. Energies count from the surface before the step, with any arriving gas far away. An imaginary wavenumber is from DFT's curvature along a direction that the optimiser's model gave, so its size is a lower limit. Stiff vibrations are the harmonic ones above 1300 cm⁻¹, of the atoms around the reacting bonds alone. Bader's charges are left out where their basins were doubtful, and on a slab with covalent bonds between like atoms, where their signs can mislead. Löwdin's are on another scale, and are too positive by the electrons that their orbitals miss, as their mean shows. A slab's gap and edges are those of the whole thin slab at its k-points, surface states and underside included, so they aren't the material's own. Those points omit Γ, so they can overstate even the slab's gap, and serve only to compare states. Where a molecule has no bound empty level, its LUMO is a state of its box. The dipole is the whole cell's, and is positive where its positive end is on top.", "in_order": [{"state": "the surface before the step", "is": "a minimum", "stiff_vibrations_per_cm": [2136, 2160], "bonded_neighbours_Å": {"Si2": "Si5 2.28, Si4 2.37, Si14 2.41", "Si5": "Si2 2.28, Si17 2.32, Si3 2.34"}, "loewdin_charges_e": {"Si2": -0.14, "Si5": 0.22, "mean of all atoms": 0.04}, "gap_eV": {"r²SCAN+rVV10": 1.0, "HSE06-D3(BJ)": 1.41}, "band_edges_from_the_vacuum_eV": {"r²SCAN+rVV10": {"highest_filled": -5.14, "lowest_empty": -4.15}, "HSE06-D3(BJ)": {"highest_filled": -5.35, "lowest_empty": -3.94}}, "dipole_e_Å": -0.07}, {"state": "the arriving gas", "is": "a molecule of SiH₂Cl₂", "lengths_Å": {"Si83–Cl84": 2.04}, "stiff_vibrations_per_cm": [2268, 2280], "bonded_neighbours_Å": {"Si83": "H86 1.47, H87 1.47, Cl84 2.04, Cl85 2.04", "Cl84": "Si83 2.04"}, "loewdin_charges_e": {"Si83": 0.97, "Cl84": -0.24, "mean of all atoms": 0.07}, "homo_lumo_gap_eV": {"r²SCAN+rVV10": 7.38, "HSE06-D3(BJ)": 8.03}}, {"state": "the path's start", "is": "a minimum", "energy_eV": -0.39, "lengths_Å": {"Si83–Si5": 3.51, "Cl84–Si2": 2.69, "Si83–Cl84": 2.1}, "stiff_vibrations_per_cm": [2118, 2148, 2290, 2320], "bonded_neighbours_Å": {"Si2": "Si5 2.30, Si14 2.34, Si4 2.34, Cl84 2.69", "Si5": "Si2 2.30, Si3 2.37, Si17 2.38", "Si83": "H86 1.47, H87 1.47, Cl85 2.04, Cl84 2.10", "Cl84": "Si83 2.10, Si2 2.69"}, "loewdin_charges_e": {"Si2": 0.26, "Si5": -0.23, "Si83": 0.93, "Cl84": -0.14, "mean of all atoms": 0.04}, "gap_eV": {"r²SCAN+rVV10": 1.37, "HSE06-D3(BJ)": 1.79}, "dipole_e_Å": 0.12}, {"state": "the saddle", "is": "a saddle", "energy_eV": -0.34, "lengths_Å": {"Si83–Si5": 2.96, "Cl84–Si2": 2.37, "Si83–Cl84": 2.2}, "angles_deg": {"Cl84–Si83–Si5": 79, "Si83–Cl84–Si2": 97}, "imaginary_wavenumber_per_cm": 56, "stiff_vibrations_per_cm": [2121, 2148, 2262, 2315], "bonded_neighbours_Å": {"Si2": "Si5 2.30, Si14 2.33, Si4 2.34, Cl84 2.37", "Si5": "Si2 2.30, Si17 2.36, Si3 2.36", "Si83": "H87 1.47, H86 1.47, Cl85 2.08, Cl84 2.20", "Cl84": "Si83 2.20, Si2 2.37"}, "loewdin_charges_e": {"Si2": 0.29, "Si5": -0.22, "Si83": 0.85, "Cl84": -0.08, "mean of all atoms": 0.04}, "gap_eV": {"r²SCAN+rVV10": 1.73, "HSE06-D3(BJ)": 2.15}, "dipole_e_Å": -0.09}, {"state": "the path's end", "is": "a minimum", "energy_eV": -2.28, "lengths_Å": {"Si83–Si5": 2.36, "Cl84–Si2": 2.08, "Si83–Cl84": 4.26}, "stiff_vibrations_per_cm": [2150, 2156, 2225, 2240], "bonded_neighbours_Å": {"Si2": "Cl84 2.08, Si4 2.34, Si14 2.35, Si5 2.35", "Si5": "Si3 2.35, Si2 2.35, Si83 2.36, Si17 2.37", "Si83": "H86 1.48, H87 1.48, Cl85 2.06, Si5 2.36", "Cl84": "Si2 2.08"}, "loewdin_charges_e": {"Si2": 0.37, "Si5": -0.04, "Si83": 0.64, "Cl84": -0.23, "mean of all atoms": 0.04}, "gap_eV": {"r²SCAN+rVV10": 2.05, "HSE06-D3(BJ)": 2.49}, "dipole_e_Å": -0.25}]}, "structures": {"about": "Positions in Å of the reacting groups and the atoms that hold them, with the vacuum along +z. The slab is periodic in its plane, so two bonded atoms may be printed a cell apart. The minima and saddles are r²SCAN+rVV10's.", "the path's start": "Si2 4.01 1.68 14.55; Si3 7.62 1.42 14.86; Si4 1.94 2.74 14.82; Si5 5.83 2.94 15.16; Si14 3.86 -0.04 12.97; Si17 5.74 4.03 13.04; Si83 4.52 1.72 18.18; Cl84 3.75 0.29 16.85; Cl85 3.96 1.07 20.03; H86 5.98 1.69 18.08; H87 3.86 3.00 17.89", "the saddle": "Si2 3.95 1.59 14.61; Si3 7.62 1.40 14.85; Si4 1.91 2.73 14.82; Si5 5.80 2.89 15.06; Si14 3.84 -0.06 12.96; Si17 5.77 4.07 13.02; Si83 4.89 2.33 17.82; Cl84 4.04 0.61 16.76; Cl85 4.28 1.70 19.71; H86 6.35 2.26 17.92; H87 4.09 3.54 17.60", "the path's end": "Si2 3.84 1.40 14.85; Si3 7.70 1.33 14.87; Si4 1.91 2.74 14.87; Si5 5.80 2.70 14.95; Si14 3.84 0.00 12.96; Si17 5.77 4.08 13.02; Si83 6.07 3.68 17.08; Cl84 3.72 0.17 16.54; Cl85 5.78 2.22 18.50; H86 7.47 4.13 17.23; H87 5.15 4.80 17.39"}, "run_times": ["relaxations with the learned potential PET-MAD and D3(BJ) (82 atoms): 29 s on 8 vCPUs (AMD EPYC).", "search for the step's paths with the learned potential PET-MAD and D3(BJ) (87 atoms): 718 s on 16 vCPUs (Intel Xeon).", "r²SCAN+rVV10 relaxation in our DFT code, with the learned potential PET-MAD choosing the steps, 7 runs (82 to 87 atoms): 26 to 58 s each on 16 vCPUs (AMD EPYC).", "r²SCAN+rVV10 single point in our DFT code, with a search for lower electronic states, 10 runs (82 to 87 atoms): 49 to 173 s each on 16 vCPUs (AMD EPYC, AMD EPYC 9755, Intel Xeon).", "r²SCAN+rVV10 relaxation of a molecule in our DFT code, with the learned potential PET-MAD choosing the steps (5 atoms): 17 s on 8 vCPUs (AMD EPYC).", "r²SCAN+rVV10 single point of a molecule in our DFT code, with a search for lower electronic states (5 atoms): 21 s on 8 vCPUs (AMD EPYC).", "r²SCAN+rVV10 search for saddles and their ends in our DFT code, with the learned potential PET-MAD choosing the steps (87 atoms): 419 s on 16 vCPUs (AMD EPYC).", "search for the lowest product with the learned potential PET-MAD and D3(BJ) (87 atoms): 158 s on 16 vCPUs (AMD EPYC).", "rev-vdW-DF2 single point in our DFT code, with a search for lower electronic states, 2 runs (82 to 87 atoms): 45 to 74 s each on 16 vCPUs (AMD EPYC, AMD EPYC 9755).", "RPBE single point in our DFT code, with a search for lower electronic states, 2 runs (82 to 87 atoms): 38 to 64 s each on 16 vCPUs (AMD EPYC, AMD EPYC 9755).", "HSE06-D3(BJ) single point in our DFT code, with a search for lower electronic states (87 atoms): 16 s on one H100.", "ωB97M-V single point in our DFT code, with a search for lower electronic states (87 atoms): 42 s on one H100.", "rev-vdW-DF2 single point of a molecule in our DFT code, with a search for lower electronic states (5 atoms): 11 s on 8 vCPUs (AMD EPYC).", "RPBE single point of a molecule in our DFT code, with a search for lower electronic states (5 atoms): 7 s on 8 vCPUs (AMD EPYC).", "HSE06-D3(BJ) single point of a molecule in our DFT code, with a search for lower electronic states (5 atoms): 16 s on 8 vCPUs (AMD EPYC).", "HSE06-D3(BJ) single point in our DFT code, with a search for lower electronic states (82 atoms): 13 s on one H200.", "rev-vdW-DF2 single points on 3 structures in our DFT code, with a search for lower electronic states (87 atoms): 119 s on 16 vCPUs (AMD EPYC).", "RPBE single points on 3 structures in our DFT code, with a search for lower electronic states (87 atoms): 87 s on 16 vCPUs (AMD EPYC).", "HSE06-D3(BJ) single points on 3 structures in our DFT code, with a search for lower electronic states (87 atoms): 58 s on one H200.", "r²SCAN+rVV10 force constants by finite differences in our DFT code, 4 runs (82 to 87 atoms): 237 to 488 s each on 16 vCPUs (AMD EPYC).", "r²SCAN+rVV10 force constants by finite differences in our DFT code (5 atoms): 58 s on 8 vCPUs (AMD EPYC).", "single points of a molecule or a capped cluster in HSE06-D3(BJ), ωB97M-V, r²SCAN+rVV10, in a triple-zeta basis, in our DFT code, 5 runs (5 to 23 atoms): 3 to 15 s each on 8 vCPUs (AMD EPYC).", "CCSD(T) of a molecule or a capped cluster in a triple-zeta basis, with MP2 in a quadruple-zeta one, in our DFT code (18 atoms): 57 s on 16 vCPUs (AMD EPYC).", "CCSD(T) of a molecule or a capped cluster in a triple-zeta basis, with MP2 in a quadruple-zeta one, in our DFT code (5 atoms): 5 s on 8 vCPUs (AMD EPYC).", "CCSD(T) of a molecule or a capped cluster in a triple-zeta basis, with MP2 in a quadruple-zeta one, in our DFT code, 3 runs (23 atoms): 52 to 77 s each on 32 vCPUs (AMD EPYC)."]}